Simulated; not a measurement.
{"step": "CH3CH2OH* → CH2CH2OH* + H*", "covered_by": "PF3*, 3 in the cell, or 2.9 a nm²", "face": "Ru(0001)", "about": "Part of a network of reactions for the thermal atomic layer deposition of Ru on itself. The slab was cut from the crystal at rev-vdW-DF2's lattice (a = 2.711, c = 4.276 Å), and is 6.4 Å thick, with its lowest 50% of atoms held. In rev-vdW-DF2's tests of this slab with Cl, CO and an adatom, a finer k-mesh than the energies' moved an energy of adsorption by up to 0.01 eV (0.5%), a wider cell (where the site was the same) by 0.01 eV (0.6%), and more held layers by 0.07 eV (3.3%), where the percentages are of those energies' mean size.", "method": "Plane-wave PAW DFT in our DFT code. rev-vdW-DF2 made the structures and vibrations, from starts that learned potentials proposed, and r²SCAN+rVV10, optB88-vdW and RPBE are single points on those structures. optB88-vdW is close kin to rev-vdW-DF2, so their agreement shows little. RPBE has no dispersion, so it binds large fragments too weakly, to the slab and to each other. A star marks what is adsorbed. Energies are electronic, with no zero-point energy unless they say so. PET-MAD ran with D3 dispersion. The slab is Ru64, with its lowest 32 atoms held, in a cell of 1.02 nm² by 25 Å, with a dipole correction. Its k-mesh is 2×2 shifted for structures and 3×3 shifted for energies, which are extrapolated from a Gaussian smearing of 0.2 eV. Each energy had a search for lower electronic states. rev-vdW-DF2's also tested for a magnet, and the other methods have spin only where it found one. In a bond or a structure the slab's atoms are marked (s) and the layer's (l), and z is from the slab's highest atom under the layer alone. Atoms count as bonded within 1.22 times the sum of their covalent radii plus 0.1 Å, and hollows of different stacking aren't told apart. Wavenumbers are with the slab held still, so by the reduced mass the stretch of a bond to one of its atoms is too low, by up to about half where that atom is much the lighter. The layer is held still too, so the stretch of a heavy atom's bond to one of its light atoms can be several times too low. The layer's copies are spectators, and whatever the equation names is added to them. Every structure has that same count, which stay whole on the slab but are arranged anew, and its energy is taken against the layer alone, as its own search arranged it, which needn't be the lowest way. What is added can squeeze the spectators into the rest of a small cell, which can cost more than on a wide face at this coverage. Only a metal atom that is added, bare or in a complex, may bond to spectators, and not if one of its ligands is their like. Any other bond to one counts as another species, and so as another step. Whether such a layer would form, or last at a process's temperature, isn't tested here. Each reactant and product is at its lowest found, in a cell of its own with the whole layer.", "the_layer_alone_in_rev-vdW-DF2": {"copies_by_their_bonds": {"P to 1 Ru": 3}}, "search": "The learned potential PET-MAD began 18 scans and 40 guesses with the bonds half made, tried tops in 64 further arrangements of the spectators, and refined the lowest. DFT tried 3 of its lowest paths, and a lower one may exist. Moves between sites, of the spectators too, are taken to be faster than the step.", "known_errors": ["Against 15 barriers of small molecules on Ru, Rh, Ir and NiAl, derived from measurements (three are those of functionals that match molecular beams, one of them RPBE), the mean absolute error was 0.41 eV (46% of the mean size) in rev-vdW-DF2, 0.50 (55%) in r²SCAN+rVV10, 0.35 (39%) in optB88-vdW and 0.16 (18%) in RPBE. On average rev-vdW-DF2 put the 7 from the gas 0.56 eV (77%) too low, the 5 splittings on the surface 0.29 eV (31%) too low and the 3 recombinations 0.28 eV (22%) too high. In rev-vdW-DF2, 29 differences between them of over 0.2 eV (0.87 on average) were 58% off, and 86% had the right sign. So rev-vdW-DF2 missed our pass mark (0.2 eV and 25%, with differences under 50% off and 85% right in sign). RPBE met it. Trends between faces are barely tested. No measured case had a halogen, a precursor or a large ligand, or was on Mo or a silicide.", "That check is of clean faces. Among spectators only two values were checked, water's binding among O on Ru and CO's barrier to burning among O on Rh (with 0.44 of a layer, against the measured 0.5), and the mean absolute error was 0.18 eV (20% of the mean size) in rev-vdW-DF2, 0.33 (37%) in r²SCAN+rVV10, 0.18 (21%) in optB88-vdW and 0.27 (30%) in RPBE. These are too few for a pass.", "A lower arrangement may exist. A fragment that is no step's reactant has seldom had such a start.", "Of 161 random states and tops on covered faces, a search twice as long from another seed found one lower by over 0.1 eV for 29 (18%), by 1.12 eV at most, and only a higher one for 25. It found one for 1 of the 2 that had none.", "In 14 random cases with no spin in the narrower cells, VASP's r²SCAN+rVV10 gave the saddles' heights over their two ends within 0.008 eV of this program's on average (1.0% of their mean size), and 0.04 eV at worst."], "outcome": "The top is a saddle that was converged on DFT's forces, with a negative curvature along its mode. DFT relaxations from its two sides gave the structures before and after it. Those could stop at 0.05 eV/Å, so either may be a shelf and no true minimum.", "top_above_the_reactants_eV": {"covered": {"rev-vdW-DF2": 0.61, "r²SCAN+rVV10": 0.58, "optB88-vdW": 0.73, "RPBE": 0.97, "range": "0.39 eV, 54% of their mean size (0.15 eV without RPBE)"}, "clean": {"rev-vdW-DF2": 0.59, "r²SCAN+rVV10": 0.56, "optB88-vdW": 0.7, "RPBE": 0.87}}, "top_above_the_free_molecule_eV": {"covered": {"rev-vdW-DF2": -0.4, "r²SCAN+rVV10": -0.62, "optB88-vdW": -0.39, "RPBE": 0.94, "range": "1.56 eV, 266% of their mean size (0.23 eV without RPBE)", "signs": "differ, but only by RPBE's"}, "clean": {"rev-vdW-DF2": -0.24, "r²SCAN+rVV10": -0.45, "optB88-vdW": -0.17, "RPBE": 0.84}}, "top_above_the_products_eV": {"covered": {"rev-vdW-DF2": 0.79, "r²SCAN+rVV10": 0.84, "optB88-vdW": 0.75, "RPBE": 0.7, "range": "0.14 eV, 18% of their mean size (0.09 eV without RPBE)"}, "clean": {"rev-vdW-DF2": 0.85, "r²SCAN+rVV10": 0.95, "optB88-vdW": 0.81, "RPBE": 0.74}}, "reaction_energy_eV": {"covered": {"rev-vdW-DF2": -0.18, "r²SCAN+rVV10": -0.26, "optB88-vdW": -0.02, "RPBE": 0.28, "range": "0.54 eV, 292% of their mean size (0.24 eV without RPBE)", "signs": "differ, but only by RPBE's"}, "clean": {"rev-vdW-DF2": -0.26, "r²SCAN+rVV10": -0.38, "optB88-vdW": -0.11, "RPBE": 0.13}}, "rise_of_the_top_from_the_clean_face_eV": {"rev-vdW-DF2": -0.16, "r²SCAN+rVV10": -0.16, "optB88-vdW": -0.22, "RPBE": 0.1, "range": "0.32 eV, 200% of their mean size (0.06 eV without RPBE)", "signs": "differ, but only by RPBE's"}, "rates": {"about": "By transition-state theory, at kT/h over the highest in free energy of the top and the two sides, with no tunnelling, diffusion or count of equivalent paths. Where two fragments meet, a constant is per site, and is to be multiplied by both coverages. The adsorbate's atoms vibrate harmonically on a rigid slab, with imaginary modes and those under 50 cm⁻¹ raised to that, which understates the entropy of what is loosely bound. They leave out the layer's own vibrations and the entropy of its arrangements.", "°C": [200, 300, 400], "forward": {"rev-vdW-DF2_zero_point_change_to_the_top_eV": -0.15, "rev-vdW-DF2_prefactor_over_the_top_at_300_°C_per_s": "1.2e+12", "log10_rate_constant_per_s": {"rev-vdW-DF2": [7.2, 8.1, 8.7], "r²SCAN+rVV10": [7.5, 8.4, 8.9], "optB88-vdW": [5.9, 7.0, 7.8], "RPBE": [3.3, 4.9, 6.0], "range": [4.2, 3.5, 2.9], "range_without_RPBE": [1.6, 1.4, 1.1]}}, "backward": {"rev-vdW-DF2_zero_point_change_to_the_top_eV": 0.01, "rev-vdW-DF2_prefactor_over_the_top_at_300_°C_per_s": "1.9e+13", "log10_rate_constant_per_s": {"rev-vdW-DF2": [4.7, 6.3, 7.4], "r²SCAN+rVV10": [4.2, 5.8, 7.0], "optB88-vdW": [5.2, 6.6, 7.7], "RPBE": [5.7, 7.1, 8.1], "range": [1.5, 1.3, 1.1], "range_without_RPBE": [1.0, 0.8, 0.7]}}, "from_the_gas": {"about": "Of an ideal gas that is trapped at every collision, and then either leaves or takes this step, on 15 sites a nm². It assumes a free way to where the path begins, which may be a ready hole in the layer, so the real chance may be orders of magnitude lower.", "collisions_per_site_and_s_at_10_Pa": [12000.0, 11000.0, 10000.0], "log10_chance_per_collision_if_the_way_in_is_free": {"rev-vdW-DF2": [-0.1, -0.6, -1.0], "r²SCAN+rVV10": [0.0, 0.0, -0.1], "optB88-vdW": [-0.2, -0.6, -1.1], "RPBE": [-13.9, -12.2, -11.0], "range": [13.9, 12.2, 10.9], "range_without_RPBE": [0.2, 0.6, 1.0]}}}, "in_rev-vdW-DF2": {"apart": {"CH3CH2OH*": "O to 1 Ru", "CH2CH2OH*": "C to 2 Ru; H to 1 Ru; O to 1 Ru", "H*": "H to 3 Ru"}, "along_the_path": {"before": {"eV_against_the_top_on_the_structures_mesh": -0.56, "parting_C1–H3_Å": 1.11, "bonded": "O to 1 Ru"}, "top": {"eV_against_the_top_on_the_structures_mesh": 0.0, "parting_C1–H3_Å": 1.53, "bonded": "C to 1 Ru; H to 1 Ru; O to 1 Ru"}, "after": {"eV_against_the_top_on_the_structures_mesh": -0.8, "parting_C1–H3_Å": 2.8, "bonded": "C to 2 Ru; H to 1 Ru; H to 3 Ru; O to 1 Ru"}}, "at_the_top": {"bonds_to_the_slab_Å": {"C1–Ru(s)": [2.3], "H3–Ru(s)": [1.69], "O8–Ru(s)": [2.22]}, "own_bonds_Å": {"C1–H2": 1.1, "C1–H4": 1.1, "C1–C5": 1.5, "C5–H6": 1.11, "C5–H7": 1.1, "C5–O8": 1.46, "O8–H9": 0.98}, "bader_charge_e": -0.04, "bader_charges_e": {"C1": -0.16, "H2": 0.06, "H3": -0.03, "H4": 0.05, "C5": 0.44, "H6": 0.02, "H7": 0.04, "O8": -1.06, "H9": 0.59}, "work_function_eV": {"the_layer_alone": 5.68, "with_it": 5.03}, "wavenumbers_cm-1": "960i 92 128 150 176 273 352 383 462 525 724 873 901 1031 1088 1134 1215 1243 1373 1384 1429 1758 2868 2939 2955 2988 3570", "to_the_nearest_spectators_Å": ["H9–F(l) 2.30", "H6–F(l) 2.52", "O8–P(l) 3.16"], "structure_Å": "C1 0.00 0.00 2.27; H2 -1.01 0.43 2.34; H3 1.16 0.19 1.28; H4 0.64 0.63 2.90; C5 0.05 -1.41 2.77; H6 1.03 -1.88 2.57; H7 -0.14 -1.45 3.86; O8 -0.99 -2.21 2.14; H9 -0.94 -3.13 2.46; Ru(s) 0.10 0.14 -0.03; Ru(s) -1.23 -2.23 -0.08; F(l) -1.33 -5.35 2.94; F(l) 1.55 -4.30 3.06; P(l) -4.14 -1.93 2.18"}}, "doubts": ["The barrier to getting through the layer from the gas has no estimate here, and may be what limits this step."], "run_times": ["a search for a fragment's layers with the learned potential PET-MAD (96 atoms): 1,696 s on 16 vCPUs (AMD EPYC).", "anneals by molecular dynamics, and relaxations with a learned potential, and not DFT (76 atoms): 89 s on one shared H100.", "relaxations with a learned potential, and not DFT (76 atoms): 2 s on one shared H100.", "rev-vdW-DF2 relaxation of a slab in our DFT code, 4 runs (76 atoms): 71 to 138 s each on 16 vCPUs (AMD EPYC).", "rev-vdW-DF2 single point on a slab in our DFT code, with a search for lower electronic states, 4 runs (76 to 85 atoms): 37 to 569 s each on 16 vCPUs (AMD EPYC, Intel Xeon).", "a search for a fragment's poses with the learned potential PET-MAD (73 atoms): 153 s on 16 vCPUs (AMD EPYC).", "a search for a step's saddles with the learned potential PET-MAD, 2 runs (73 to 85 atoms): 321 to 945 s each on 16 vCPUs (AMD EPYC, Intel Xeon).", "a search for a fragment's poses among spectators with the learned potential PET-MAD (85 atoms): 427 s on 16 vCPUs (AMD EPYC).", "rev-vdW-DF2 search for a saddle and its ends in our DFT code, with the learned potential PET-MAD choosing the steps (85 atoms): 1,683 s on 16 vCPUs (Intel Xeon).", "r²SCAN+rVV10 single point on a slab in our DFT code, with a search for lower electronic states, 2 runs (76 to 85 atoms): 176 to 264 s each on 16 vCPUs (AMD EPYC, Intel Xeon).", "optB88-vdW single point on a slab in our DFT code, with a search for lower electronic states, 2 runs (76 to 85 atoms): 54 to 109 s each on 16 vCPUs (AMD EPYC, Intel Xeon).", "RPBE single point on a slab in our DFT code, with a search for lower electronic states, 2 runs (76 to 85 atoms): 43 to 60 s each on 16 vCPUs (AMD EPYC, Intel Xeon).", "rev-vdW-DF2 force constants of an adsorbate by finite differences in our DFT code, 2 runs (85 atoms): 481 to 710 s each on 16 vCPUs (AMD EPYC, Intel Xeon)."]}